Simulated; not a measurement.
{"formula": "SrMg4Ir", "space_group": "Pmma", "property": "Mössbauer parameters", "of": {"nucleus": "193Ir"}, "method": {"name": "r²SCAN", "program": "dft", "known_error": "These runs use's own PAW data, which differ from the ground state's."}, "notes": ["Spin–orbit coupling is left out, which can move the gradients at and beside Ir. In our tests it moved some heavy elements' by next to nothing, and Bi's in Bi₂Se₃ by over half."], "structure": {"cell": {"a": 8.76, "b": 4.292, "c": 7.796}, "sites": [["Sr", "2e", 0.25, 0, 0.4096], ["Mg", "2a", 0, 0, 0], ["Mg", "2f", 0.25, 0.5, 0.0317], ["Mg", "4j", 0.0753, 0.5, 0.7115], ["Ir", "2e", 0.25, 0, 0.8108]], "relaxed_in": "r²SCAN", "starting_structure": "a calculated one from the Alexandria database"}, "values": {"sites": {"Ir": {"isomer_shift_mm_per_s": 1.12, "quadrupole_splitting_mm_per_s": -1.43, "Vzz_1e21_V_per_m2": -9.1, "asymmetry": 0.35, "Vzz_axis": "along a"}}}, "ground_state": {"method": "r²SCAN", "program": "dft", "energy_above_hull_meV_per_atom": 8, "magnetic_order": "none"}, "notes_on_the_results": {"notes": ["The parameters are for atoms at rest. Velocities are for the γ ray of 73 keV. The splitting has the sign of eQVzz, for the ground level's tabulated quadrupole moment Q of +751 mb (Stone, IAEA, INDC(NDS)-0833, 2021).", "By Löwdin's projections in the DFT code, Ir's d orbitals hold 8.79 electrons, and dxy + dx²−y² − (dxz + dyz)/2 − dz² is +0.01, with z along the axis of Vzz. These counts move charge from anions to cations, so they compare only between sites with like neighbours, and to about 0.03 electron. A positive imbalance makes Vzz more positive, but uneven p orbitals, which aren't counted, often outweigh it.", "The isomer shift is against Ir metal, from the density at the nucleus by a straight line that is fitted to the measured shifts of 7 sites. So few sites make the known error itself unsure, and five of them are complex ions, which we calculated in salts of our own choice."]}, "run_times": {"this_property": ["r²SCAN single point with electric field gradients (12 atoms, 660 k-points): 90 s on 4 vCPUs (Intel Xeon).", "r²SCAN single point with electric field gradients on a coarser k-mesh as a check (12 atoms, 320 k-points): 89 s on 4 vCPUs (Intel Xeon).", "r²SCAN single point (12 atoms, 320 k-points): 17 s on 16 vCPUs (AMD EPYC).", "Together these used 16 vCPU-minutes."]}}